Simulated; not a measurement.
{"formula": "SrAgSn", "space_group": "P-6m2", "property": "phonon-limited electrical resistivity", "method": {"name": "An attempt at harmonic phonons and their coupling to the electrons by linear response in PBEsol, with spin–orbit coupling", "program": "dft", "known_error": "In our tests on 16 heavy metals it gave 0.6 to 1.3 times the measured resistivities, and typically 0.85 times."}, "notes": ["The second relaxation has no spin–orbit coupling.", "It's in PBEsol since we don't run r²SCAN's linear response with spin–orbit coupling."], "caution": "The crystal's structure or ground state is in some doubt; see the notes after the results.", "values": {"resistivity_300K_microohm_cm": null}, "structure": {"cell": {"a": 4.92, "c": 3.962}, "sites": [["Sr", "1a", 0, 0, 0], ["Ag", "1d", "1/3", "2/3", 0.5], ["Sn", "1f", "2/3", "1/3", 0.5]], "relaxed_in": "r²SCAN", "starting_structure": "a calculated one from the Alexandria database"}, "ground_state": {"method": "r²SCAN", "program": "dft", "energy_above_hull_meV_per_atom": 20, "magnetic_order": "none"}, "notes_on_the_results": {"notes": ["No value is given. In PBEsol it has an imaginary harmonic phonon, of 3.3i meV at q = (0.33, 0, 0.33) in the reciprocal axes of the cell that is given. The crystal may distort, or be held by its atoms' own motion, or the functional may be wrong. A mode this small can also come from too few k-points. In that phonon, Sn has 62% of the atoms' mean square displacement, Sr 21% and Ag 17%. That displacement is 80% along c and 20% in the plane of a and b. Of the mean square motion between Sn and its nearest neighbours (Ag), 1% is along the bonds and the rest across them. For the linear response, the crystal was first relaxed again in PBEsol, where its volume is 4.4% smaller.", "The remaining notes are on the crystal's structure and ground state.", "The crystal lies 20 meV per atom above another structure of this formula, one built by analogy with a form of EuAgSn, in space group Imm2."]}, "run_times": {"this_property": ["PBEsol single point (3 atoms, 150 k-points): 4 s on 4 vCPUs (Intel Xeon).", "PBEsol relaxation, 2 runs (3 atoms): 16 s (640 k-points, 6 steps) and 28 s (3,332 k-points, 3 steps) on 4 vCPUs (Intel Xeon).", "PBEsol+SOC DFPT electron–phonon coupling with its ground state, Boltzmann resistivity and Eliashberg equations, stopped early after an imaginary phonon (3 atoms, 9×9×9 k-mesh, 3×3×3 q-mesh): 1.8 min on 60 vCPUs (Intel Xeon).", "Together these used 1.8 vCPU-hours."]}}